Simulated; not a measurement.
{"title": "On fluorinated bixbyite Y₂O₃(111), with 3.1 F per nm², AlCl(CH₃)₂ hands one CH₃ to one Y atom, and leaves with one of the surface's halogen atoms", "sort": "barrier of a ligand exchange", "process": "A model of a step in thermal atomic layer etching. Materials and reagents are varied systematically, so this pair needn't be a known or workable etch.", "equation": "F* + AlCl(CH₃)₂ → CH₃* + AlFCl(CH₃)", "notation": "A star marks what is bound to the surface. Each gas is the one written molecule, though some would condense or form dimers, as those of Al and Ga do strongly.", "surface": "fluorinated bixbyite Y₂O₃(111), with 3.1 F per nm². The reacting atom is one of the top Y atoms, chosen for its bonds to F. It starts with 3 O and 3 F as neighbours, of which no F is terminal. Only paths that hand the ligand to that atom were searched.", "series": [{"series": "On fluorides and fluorinated surfaces, AlCl(CH₃)₂ hands one CH₃ to a metal atom, and leaves with one of the surface's halogen atoms", "what_changes": "the surface", "here": "fluorinated bixbyite Y₂O₃(111), with 3.1 F per nm²"}, {"series": "On fluorinated bixbyite Y₂O₃(111), with 3.1 F per nm², a reagent hands one CH₃ to one Y atom, and leaves with one of the surface's halogen atoms", "what_changes": "the reagent", "here": "AlCl(CH₃)₂"}, {"series": "On fluorinated bixbyite Y₂O₃(111), with 3.1 F per nm², a compound of Al hands one CH₃ to one Y atom, and leaves with one of the surface's halogen atoms", "what_changes": "the ligands that stay", "here": "AlCl(CH₃)₂"}, {"series": "On fluorinated bixbyite Y₂O₃(111), with 3.1 F per nm², AlCl(CH₃)₂ hands one CH₃ after another to one Y atom", "what_changes": "the number that the atom has already", "here": 0}], "method": {"slab": "The slab was cut from the bulk crystal, with 3 trilayers, of which the lowest is held. Some of the top layer's O were each exchanged for two F, at places that were sought with the learned potential PET-MAD and ranked in r²SCAN+rVV10. Its back has the same ending, which is held too. For this record DFT relaxed all but the 43 held atoms of the slab's 126 (Y₄₈O₆₆F₁₂), in a periodic cell of 14.97 by 14.97 Å at 120° (1.94 nm²) that is 25 Å high.", "dft": "Plane-wave PAW DFT, with a cutoff of 570 eV (around which the plane waves fade out), the Γ point alone, Gaussian smearing of 0.02 eV and a dipole correction. Each gas is one molecule in a box, at the same cutoff. Structures were converged on r²SCAN+rVV10's own forces, to 0.03 eV/Å unless a doubt says otherwise, by our optimiser, in which a learned potential only chooses the next point. Each energy is then a single point with a search for lower electronic states, magnetic ones included. The values in HSE06-D3(BJ), rev-vdW-DF2, RPBE and ωB97M-V are such single points on r²SCAN+rVV10's structures, and not those methods' own minima or saddles. RPBE has no dispersion term, so can put a state that dispersion binds, as it does a large adsorbed molecule, far too high.", "search": "Paths were searched with the potential PET-MAD (PET-MAD-S 1.6, learned from r²SCAN without spin), with D3(BJ) added. From 24 choices of reacting atoms it relaxed 195 poses with the bonds half made, tried to climb from 35 of them to saddles, and drove the bonds from 20 other starts, and found 5 paths, repeats included. The choices were of these sorts: Al goes to a bridging F of the same Y atom; Al goes to a bridging F that isn't bonded to that Y atom. 2 of the lowest paths were then tried in DFT. The record gives one that runs downhill from the gas if there is one, and otherwise the lowest, preferring those without side reactions. A lower path, or another reaction altogether, may exist. Any barrier between the gas and the path's start wasn't searched for in DFT. Where a path's products lie above its saddle, it was ranked mostly by their energy in the potential. The potential also searched for deeper bound states, from about 30 starts in which the ligand had already passed. By the potential, none was deep enough for its rise to the products to exceed the path's largest. DFT relaxed the adsorbed complex from a given start, which came from a separate calculation of this gas's adsorption anywhere on this face.", "warnings": "The optimiser's points go through the program's interface for dynamics, which can warn of a trajectory's energy whenever the search jumps to an unrelated structure. A real change of electronic state at a given structure shows against its single point, and is then listed as a doubt."}, "known_errors": ["This sort missed our check against the temperatures at which chlorosilanes begin to exchange Cl for F on fluoride powders, which tests only an order. Over 14 cases, the path's highest point over the free reagent in r²SCAN+rVV10 put 16 of 22 like pairs (73%) in the measured order, where the mark was 75% and chance gives 50%. No other reagent or sort of surface was tested. Si(CH₃)₄, which doesn't react, lay above SiCl₄ on 5 of the 5 fluorides that have both values, where the mark was 5 of 6. No single step's measured barrier was found.", "A search with twice the effort and another seed led DFT to a highest saddle or a product over 0.1 eV lower in 8 of 28 repeated cases (by up to 1.19 eV), and to another sort of outcome in 3. On bare oxides alone, it found a lower one in 4 of 7. A finer k-mesh changed 14 cases' energies by 0.003 eV on average (0.4% of their mean size), and by at most 0.01.", "Molecules and crystals passed our check of the changes between like cases, against measured or tabulated enthalpies, which include the vibrations that these energies lack. r²SCAN+rVV10's mean errors, with their shares of the enthalpies' mean size, were 0.17 eV (5%) for 19 sublimations of halides, 0.10 eV (9%) for 13 gaseous dimers and adducts, 0.31 eV (33%) for 9 gas reactions that each exchange two to four F for Cl (half of it from InF₃ alone) and 0.33 eV (35%) for 4 reactions that form gaseous acetylacetonates. In the first two groups its values mostly lie above the enthalpies. On r²SCAN+rVV10's structures the four shares were 4, 8, 50 and 52% in HSE06-D3(BJ); 11, 10, 39 and 46% in rev-vdW-DF2; 43, 42, 41 and 53% in RPBE; 4, 5, 35 and 24% in ωB97M-V.", "Energies are electronic ones, extrapolated to no smearing, with no zero-point, thermal or entropy terms and no spin–orbit coupling. They hold for this slab and coverage, and the slab's size wasn't varied for this case."], "doubts": ["Some of these results are doubtful; see the notes after them."], "reacting_bonds": {"site_and_mechanism": "Al goes to a bridging F that isn't bonded to that Y atom", "bonds_to_form": ["C133–Y102", "Al127–F125"], "bonds_to_break": ["Al127–C133"], "bonds_free_to_break_or_stay": ["F125–Y104", "F125–Y110"]}, "outcome": "No saddle was found on this path. The atoms were dragged into the product's bonding, and fell out of it when they were let go. So as far as it was followed, the step needs only the rise to the products apart. The rest of the way to the gas wasn't calculated.", "values": [{"quantity": "rise with no saddle", "definition": "The energy of the products apart less that of the adsorbed complex. r²SCAN+rVV10 found no saddle on the way. The other methods didn't test for one.", "eV": {"r²SCAN+rVV10": 3.95, "HSE06-D3(BJ)": 4.06, "rev-vdW-DF2": 3.56, "RPBE": 2.63, "ωB97M-V": 3.97}, "agreement": "The slab's 4 methods with dispersion span 0.50 eV, or 13% of r²SCAN+rVV10's value."}, {"quantity": "adsorption energy", "definition": "The energy of the adsorbed complex less that of the reactants apart. It's negative where the gas binds. That state is a chemically bound adduct, with Al127–O112 formed.", "eV": {"r²SCAN+rVV10": -3.03, "HSE06-D3(BJ)": -3.2, "rev-vdW-DF2": -2.64, "RPBE": -1.59, "ωB97M-V": -3.07}, "agreement": "The slab's 4 methods with dispersion agree on the sign, and span 0.56 eV, or 18% of r²SCAN+rVV10's value. RPBE, without dispersion, has the same sign as r²SCAN+rVV10."}, {"quantity": "reaction energy", "definition": "The energy of the products apart less that of the reactants apart. It's negative where the step releases energy. The surface after was relaxed from this path's end, and may not be in its lowest form.", "eV": {"r²SCAN+rVV10": 0.92, "HSE06-D3(BJ)": 0.86, "rev-vdW-DF2": 0.92, "RPBE": 1.03, "ωB97M-V": 0.89}, "agreement": "The slab's 4 methods with dispersion agree on the sign, and span 0.06 eV, or 7% of r²SCAN+rVV10's value. RPBE, without dispersion, has the same sign as r²SCAN+rVV10."}], "notes": ["Once the gas had left, the ligand moved to another atom, from Y102 to Y104 and Y110.", "DFT also converged a saddle of a proposed path, at +0.49 eV from the reactants apart, which isn't on the path that is given."], "states": {"about": "All of these are r²SCAN+rVV10's, unless a key names another method. An atom's number is its place in the cell, and a bonded neighbour is any atom within about 1.3 times the sum of the covalent radii, which at a saddle can be a mere contact. Energies count from the surface before the step, with any arriving gas far away. Stiff vibrations are the harmonic ones above 1300 cm⁻¹, of the atoms around the reacting bonds alone. A slab's gap and edges are those of the whole thin slab at its k-points, surface states and underside included, so they aren't the material's own. Where a molecule has no bound empty level, its LUMO is a state of its box. The dipole is the whole cell's, and is positive where its positive end is on top.", "in_order": [{"state": "the surface before the step", "is": "a minimum", "lengths_Å": {"F125–Y104": 2.4, "F125–Y110": 2.33}, "bonded_neighbours_Å": {"Y102": "O86 2.19, O85 2.19, O84 2.19, F121 2.33, F123 2.33, F122 2.33", "Y104": "O113 2.21, O78 2.27, O115 2.30, O87 2.32, O94 2.34, F125 2.40", "Y110": "O87 2.14, O119 2.22, O91 2.24, O85 2.36, F125 2.33, F122 2.43", "F125": "Y110 2.33, Y104 2.40, Y96 2.85"}, "bader_charges_e": {"Y102": 2.26, "Y104": 2.25, "Y110": 2.26, "F125": -0.86}, "gap_eV": {"r²SCAN+rVV10": 4.25, "HSE06-D3(BJ)": 5.17}, "band_edges_from_the_vacuum_eV": {"r²SCAN+rVV10": {"highest_filled": -6.06, "lowest_empty": -1.8}, "HSE06-D3(BJ)": {"highest_filled": -6.75, "lowest_empty": -1.59}}, "dipole_e_Å": 0.07}, {"state": "the arriving gas", "is": "a molecule of AlC₂H₆Cl", "lengths_Å": {"Al127–C133": 1.94}, "stiff_vibrations_per_cm": [1443, 1443, 3023, 3087, 3108], "bonded_neighbours_Å": {"Al127": "C133 1.94, C129 1.94, Cl128 2.11", "C133": "H134 1.09, H135 1.09, H136 1.09, Al127 1.94"}, "bader_charges_e": {"Al127": 2.36, "C133": -0.77}, "homo_lumo_gap_eV": {"r²SCAN+rVV10": 5.82, "HSE06-D3(BJ)": 6.49}}, {"state": "the adsorbed complex", "is": "a minimum off the path, the lowest that was found with the gas whole, which may lie at another site", "energy_eV": -3.03, "lengths_Å": {"Al127–C133": 1.97, "Al127–O112": 1.79, "Cl128–Y96": 2.8}, "stiff_vibrations_per_cm": [1437, 1473, 3002, 3055, 3086], "bonded_neighbours_Å": {"Y96": "O94 2.18, O93 2.25, O91 2.27, O72 2.28, O112 2.39, Cl128 2.80", "O112": "Al127 1.79, Y100 2.27, Y103 2.36, Y96 2.39", "Al127": "O112 1.79, C129 1.96, C133 1.97, Cl128 2.31", "Cl128": "Al127 2.31, Y96 2.80", "C133": "H135 1.09, H136 1.10, H134 1.10, Al127 1.97"}, "bader_charges_e": {"Y96": 2.21, "O112": -1.6, "Al127": 2.44, "Cl128": -0.85, "C133": -0.77, "sum over the atoms from the gas": 0.02}, "gap_eV": {"r²SCAN+rVV10": 4.26, "HSE06-D3(BJ)": 5.08}, "dipole_e_Å": -0.34, "other_bonds_since_the_reactants": "Y96–Cl128 and O112–Al127 formed"}, {"state": "the path's start", "is": "a minimum", "energy_eV": -2.01, "lengths_Å": {"C133–Y102": 4.94, "Al127–F125": 1.78, "Al127–C133": 1.97, "F125–Y104": 3.37, "F125–Y110": 2.58}, "other_bonds_since_the_reactants": "Y104–Cl128 formed"}, {"state": "the path's end", "is": "no minimum, but the point to which the atoms were dragged", "energy_eV": 0.02, "lengths_Å": {"C133–Y102": 2.98, "Al127–F125": 1.74, "Al127–C133": 2.57, "F125–Y104": 3.95, "F125–Y110": 2.57}, "other_bonds_since_the_reactants": "Y102–H135, Y106–Cl128, Y110–C133 and Y110–H135 formed"}, {"state": "the surface after the step", "is": "a minimum", "lengths_Å": {"C133–Y102": 5.85}, "stiff_vibrations_per_cm": [1416, 1447, 2889, 2924, 2940], "bonded_neighbours_Å": {"Y102": "O85 2.18, O84 2.19, O86 2.19, F122 2.33, F121 2.33, F123 2.33", "Y104": "O113 2.21, O78 2.27, O115 2.29, O87 2.30, O94 2.34, C133 2.82", "Y110": "O87 2.13, O119 2.22, O91 2.24, O85 2.38, F122 2.44, C133 2.67", "C133": "H136 1.11, H134 1.11, H135 1.11, Y110 2.67, Y104 2.82"}, "bader_charges_e": {"Y102": 2.25, "Y104": 2.22, "Y110": 2.22, "C133": -0.55}, "gap_eV": {"r²SCAN+rVV10": 3.88, "HSE06-D3(BJ)": 4.67}, "band_edges_from_the_vacuum_eV": {"r²SCAN+rVV10": {"highest_filled": -5.72, "lowest_empty": -1.84}, "HSE06-D3(BJ)": {"highest_filled": -6.28, "lowest_empty": -1.62}}, "dipole_e_Å": 0.04, "other_bonds_since_the_reactants": "Y104–C133 and Y110–C133 formed"}, {"state": "the leaving gas", "is": "a molecule of AlCH₃ClF", "lengths_Å": {"Al127–F125": 1.64}, "bonded_neighbours_Å": {"F125": "Al127 1.64", "Al127": "F125 1.64, C129 1.92, Cl128 2.09"}, "bader_charges_e": {"F125": -0.89, "Al127": 2.44}, "homo_lumo_gap_eV": {"r²SCAN+rVV10": 6.9, "HSE06-D3(BJ)": 7.41}}]}, "structures": {"about": "Positions in Å of the reacting groups and the atoms that hold them, with the vacuum along +z. The minima and saddles are r²SCAN+rVV10's. The slab is periodic in its plane, so two bonded atoms may be printed a cell apart.", "the path's start": "O78 11.31 6.18 11.17; O84 9.13 14.07 12.31; O85 7.61 10.99 12.33; O86 5.71 13.82 12.31; O87 9.58 7.87 12.70; O91 10.89 10.67 12.49; O94 13.06 7.81 12.90; Y96 13.01 10.05 13.11; Y102 7.48 12.97 13.24; Y104 11.22 6.42 13.41; Y110 9.12 9.80 13.56; O113 12.92 5.14 13.81; O115 9.36 5.18 13.77; O119 7.26 8.68 13.99; F121 7.44 14.98 14.39; F122 9.27 12.05 14.38; F123 5.75 11.89 14.38; F125 11.35 9.48 14.82; Al127 10.92 9.11 16.51; Cl128 10.75 6.91 16.23; C129 12.39 9.62 17.67; H130 12.54 10.71 17.68; H131 12.24 9.31 18.70; H132 13.34 9.17 17.35; C133 9.10 9.84 16.69; H134 9.06 10.93 16.67; H135 8.30 9.44 16.05; H136 8.77 9.54 17.70", "the surface after the step": "O78 11.31 6.21 11.16; O84 9.13 14.06 12.33; O85 7.59 10.99 12.32; O86 5.71 13.84 12.33; O87 9.47 7.85 12.56; O91 10.94 10.64 12.53; O94 13.10 7.83 12.86; Y96 13.04 10.05 13.10; Y102 7.48 12.96 13.26; Y104 11.20 6.57 13.40; Y110 9.18 9.71 13.55; O113 12.88 5.20 13.81; O115 9.38 5.27 13.88; O119 7.28 8.67 14.04; F121 7.43 14.99 14.40; F122 9.27 11.99 14.39; F123 5.75 11.90 14.40; C133 11.00 8.72 15.22; H134 11.90 9.32 15.44; H135 10.27 9.16 15.93; H136 11.23 7.77 15.75"}, "notes_on_the_results": {"doubts": ["The path was followed only to where the leaving halogen is still bonded to the surface, so a saddle may follow, and the rise may be larger.", "In the adsorbed complex, from which the rise with no saddle counts, the gas is bonded to Y96 and O112 and not to the reacting site. In r²SCAN+rVV10 1.03 eV of that value is its move from there to the path's start."]}, "run_times": ["search for a molecule's low forms with the learned potential OrbMol-v2, 2 runs (7 to 10 atoms): 16 to 21 s each on 8 vCPUs (AMD EPYC).", "search for the step's paths with the learned potential PET-MAD and D3(BJ) (136 atoms): 7,692 s on 16 vCPUs (AMD EPYC).", "r²SCAN+rVV10 relaxation, with the learned potential PET-MAD choosing the steps, 10 runs (126 to 136 atoms): 58 to 844 s each on 16 vCPUs (AMD EPYC, AMD EPYC 9755, Intel Xeon, Intel Xeon 6975P-C).", "r²SCAN+rVV10 single point, with a search for lower electronic states, 12 runs (126 to 136 atoms): 124 to 498 s each on 16 vCPUs (AMD EPYC, AMD EPYC 9755, Intel Xeon, Intel Xeon 6975P-C).", "r²SCAN+rVV10 relaxation of a molecule in the DFT code, with the learned potential PET-MAD choosing the steps, 3 runs (7 to 10 atoms): 19 to 46 s each on 8 vCPUs (AMD EPYC, Intel Xeon).", "r²SCAN+rVV10 single point of a molecule in the DFT code, with a search for lower electronic states, 5 runs (7 to 10 atoms): 25 to 54 s each on 8 vCPUs (AMD EPYC).", "r²SCAN+rVV10 search for saddles and their ends in the DFT code, with the learned potential PET-MAD choosing the steps (136 atoms): 1,870 s on 16 vCPUs (AMD EPYC).", "rev-vdW-DF2 single point of a molecule in the DFT code, with a search for lower electronic states, 4 runs (7 to 10 atoms): 18 to 37 s each on 8 vCPUs (AMD EPYC).", "RPBE single point of a molecule in the DFT code, with a search for lower electronic states, 4 runs (7 to 10 atoms): 11 to 24 s each on 8 vCPUs (AMD EPYC).", "HSE06-D3(BJ) single point of a molecule in the DFT code, with a search for lower electronic states, 4 runs (7 to 10 atoms): 32 to 42 s each on 8 vCPUs (AMD EPYC).", "ωB97M-V single point of a molecule in the DFT code, with a search for lower electronic states, 2 runs (7 to 10 atoms): 50 to 84 s each on 8 vCPUs (AMD EPYC).", "rev-vdW-DF2 single point, with a search for lower electronic states, 4 runs (126 to 136 atoms): 57 to 174 s each on 16 vCPUs (AMD EPYC, AMD EPYC 9755, Intel Xeon 6975P-C).", "RPBE single point, with a search for lower electronic states, 4 runs (126 to 136 atoms): 55 to 102 s each on 16 vCPUs (AMD EPYC, Intel Xeon, Intel Xeon 6975P-C).", "HSE06-D3(BJ) single point, with a search for lower electronic states (126 atoms): 781 s on 16 vCPUs (AMD EPYC 9755).", "ωB97M-V single point, with a search for lower electronic states (126 atoms): 2,552 s on 16 vCPUs (Intel Xeon 6975P-C).", "rev-vdW-DF2 single points on 2 structures in the DFT code, with a search for lower electronic states (136 atoms): 195 s on 16 vCPUs (Intel Xeon 6975P-C).", "RPBE single points on 2 structures in the DFT code, with a search for lower electronic states (136 atoms): 160 s on 16 vCPUs (Intel Xeon).", "HSE06-D3(BJ) single points on 2 structures in the DFT code, with a search for lower electronic states (136 atoms): 45 s on one H100.", "ωB97M-V single points on 2 structures in the DFT code, with a search for lower electronic states (136 atoms): 160 s on one H100.", "r²SCAN+rVV10 force constants by finite differences in the DFT code, 4 runs (126 to 136 atoms): 704 to 1,578 s each on 16 vCPUs (AMD EPYC 9755, Intel Xeon, Intel Xeon 6975P-C).", "r²SCAN+rVV10 force constants by finite differences in the DFT code, 2 runs (7 to 10 atoms): 67 to 123 s each on 8 vCPUs (AMD EPYC).", "search for bound states with the learned potential PET-MAD and D3(BJ), 2 runs (136 atoms): 300 to 428 s each on 16 vCPUs (AMD EPYC, Intel Xeon).", "HSE06-D3(BJ) single point, with a search for lower electronic states (136 atoms): 27 s on one H100.", "ωB97M-V single point, with a search for lower electronic states (136 atoms): 75 s on one H100.", "HSE06-D3(BJ) single point, with a search for lower electronic states, 2 runs (126 to 129 atoms): 22 to 28 s each on one H200.", "ωB97M-V single point, with a search for lower electronic states, 2 runs (126 to 129 atoms): 46 to 66 s each on one H200.", "search for low forms with the learned potential PET-MAD and D3(BJ) (129 atoms): 993 s on 16 vCPUs (AMD EPYC).", "r²SCAN+rVV10 relaxation of a molecule in the DFT code, with the learned potential OrbMol-v2 choosing the steps, 2 runs (7 to 10 atoms): 19 to 20 s each on 16 vCPUs (AMD EPYC).", "a run of the DFT code that needed more memory, 2 runs (7 to 10 atoms): 33 to 47 s each on 8 vCPUs (AMD EPYC).", "ωB97M-V single point of a molecule in the DFT code, with a search for lower electronic states, 2 runs (7 to 10 atoms): 16 to 17 s each on one H200."]}